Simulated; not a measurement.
{"formula": "Ba2AlNbO6", "space_group": "Fm-3m", "property": "point defect", "of": {"defect": "La on Ba's site"}, "method": {"name": "r²SCAN supercell at one k-point, searched from several starting structures in PBEsol, relaxed in VASP, given its energies by single points in our DFT code, corrected for its size, and set against HSE06's band edges", "program": "VASP 6.6.1 for the supercells' structures, with our DFT code for their energies, our DFT code for the band edges and the permittivity, and pydefect 0.10.1 for the correction", "known_error": "Twenty donors' levels were 0.15 eV from measured ones on average, but the seven deeper than 0.1 eV were 0.4 off and the worst 1.4; formation energies were 0.5 eV off for Schottky and Frenkel pairs, nearly all in halides, and a like calculation of neutral oxygen vacancies was 0.8 eV off. All those tests but the oxygen vacancies' had VASP's energies for the supercells, and not our DFT code's. The cells weren't relaxed again in our DFT code, which would usually change the energies only slightly."}, "notes": ["Charges from +1 to −1 were calculated, in a supercell of 60 atoms whose images lie 9.8 Å apart. There, at one mean-value k-point, away from Γ, VASP relaxed nine defect structures with PBEsol, and then, with r²SCAN, the best at each charge that the defect held. A relaxation stops, often at its first step in the second functional, once it is predicted to gain under 4 meV more in the first or 8 meV in the second, and that gain is counted. One that runs out of steps may have up to 50 meV left. The size correction (after Kumagai and Oba) uses a static permittivity of 28.", "Only the nearest neighbours are listed, so longer bonds may be left out. In such a compound of Nb, HSE06's gap may be too wide as well as too narrow, and the levels' depths err with it. The edges' error also passes into the formation energies of charged states, and of those with a shallow or localised carrier.", "The remaining notes are on the crystal's structure and ground state.", "In a wide-gap oxide of Ti, V, Nb, Ta, Mo or W, the gap in r²SCAN is typically 0 to 15% below the measured edge of absorption, by our tests."], "caution": "Some of these results are doubtful; see the notes after them.", "values": {"host_band_gap_eV": 4.49, "stable_charges": [1], "further_charges_may_be_stable": true, "transition_levels": [], "formation_energy_with_fermi_level_at_valence_band_top_eV": {"+1": -3.27}, "formation_energy_with_fermi_level_in_mid_gap_eV": -1.03, "growth_for_these_energies": {"favours_the_defect": "most", "chemical_potentials_from_elements_at_0_K_eV": {"La": -2.79, "Ba": -1.46}, "in_equilibrium_with": ["the phases into which the crystal would decompose, in its place", "solid BaAl₂O₄ from the Materials Project", "solid Ba₅Nb₄O₁₅ from the Materials Project", "solid Ba₄AlNbO₈ (structure by analogy)", "solid LaAlO₃ from the Materials Project", "solid Ba₇Nb₆O₂₁ (structure by analogy)"]}}, "structure": {"cell": {"a": 7.976}, "sites": [["Ba", "8c", 0.25, 0.25, 0.25], ["Al", "4a", 0, 0, 0], ["Nb", "4b", 0.5, 0.5, 0.5], ["O", "24e", 0.2476, 0, 0]], "relaxed_in": "r²SCAN", "starting_structure": "a calculated one from the Alexandria database"}, "ground_state": {"method": "r²SCAN", "program": "our DFT code", "energy_above_hull_meV_per_atom": 10, "magnetic_order": "none"}, "notes_on_the_results": {"notes": ["Aligned by the mean electrostatic potential, HSE06's valence-band top lies 0.78 eV below r²SCAN's, and its conduction-band bottom 0.31 eV above r²SCAN's, whose gap is 3.40 eV with the supercell's settings. Unless it is said below, a deep level stays put while those edges move, so its depth changes by that edge's shift.", "The formation energies and levels are from single points in our DFT code with r²SCAN, at the same k-point, on the structures that VASP relaxed: the perfect cell's and the defect's at a charge of +1, and also as the trapped electron distorts it. The elements' energies are our DFT code's too, as the chemical potentials are. The structures, the spins, the orbitals that decide which states count and the relaxation that follows a capture are VASP's. So are r²SCAN's own gap and band edges above, and the energy by which the perfect crystal traps a carrier, which therefore compares only roughly with the energies here.", "It isn't known whether the defect can turn negative.", "At a charge of +1, it has 12 O at 2.74 Å, where Ba had 12 O at 2.82 Å. At a charge of 0 the defect has the localised electron. 74% of its orbital is on one Nb. The Nb's 6 bonds to O, of 2.03 Å, lengthen by between 0.00 and 0.08 Å.", "These energies put the crystal 10 meV per atom above its competing phases of other formulas, which is within the functional's error, so it is taken as level with them, which narrows the chemical potentials' range or fixes them.", "The following capture's numbers are only for information, and aren't settled, since the energy of one of its two charges isn't. At a charge of 0 the defect can capture a hole from the valence-band top, which frees 3.96 eV. The atoms then move, by 1.7 amu^½ Å in mass-weighted distance, and give 0.90 eV to phonons, so the emission peaks at 3.06 eV. Of that relaxation, 0.38 eV is the correction for the cell's size, mostly for the ions' polarisation beyond it. The motion and its forces are only those within the cell. By the forces that set off that motion, the phonons' mean energy is 77 meV, and so the Huang–Rhys factor is 12. That makes the band 0.62 eV wide at half its height in the cold, and 0.65 eV at 300 K. The two states' parabolas cross 2.6 eV up, which is the classical barrier to capture without light. Any error in HSE06's gap passes into these energies.", "Where La has a partly filled d or f shell, its levels are less sure, since r²SCAN misplaces such a shell. At a charge of −1 the extra electrons spread widely from each of the search's usual starting structures that settled in PBEsol, whose conduction band lies too low. So three distorted starting structures were relaxed again at a k-point where that band lies 0.05 eV higher. None gave a settled structure with those electrons localised in the gap. A DX centre isn't ruled out.", "An electron traps itself beside it by 0.60 eV, and in the perfect crystal by 0.45 eV, both by VASP, so the defect hardly binds it, and the energy and levels at a charge of 0 aren't counted.", "These numbers aren't settled, and are only for information. With the Fermi level at the valence-band top, the formation energy came out at 0.68 eV at a charge of 0. A localised carrier's energy is from an orbital of the distorted cell without it, and moves with its band edge from r²SCAN to HSE06. Counted from the valence-band top, the runs put the level (+1/0) at 3.96 eV.", "O₂ is taken as no richer than at 1000 K and 1 bar, and all else is at 0 K. With the Fermi level less than 3.27 eV above the valence-band top its energy is below zero, so it would form until it had pushed the Fermi level back."]}, "run_times": {"this_property": ["Our DFT code, r²SCAN single point (10 atoms, 4×4×4 k-mesh): 4 s on 4 vCPUs (AMD EPYC).", "Our DFT code, HSE06 single point (10 atoms, 4×4×4 k-mesh): 10 s on 16 vCPUs (AMD EPYC).", "Our DFT code, r²SCAN single point with band energies (10 atoms, 5×5×5 k-mesh, bands at 4 k-points): 6 s on 4 vCPUs (AMD EPYC).", "Our DFT code, r²SCAN DFPT Γ-point phonons, permittivity and Born charges with their ground state (10 atoms, 4×4×4 k-mesh, further k-points of its own for the field's response): 22 s on 4 vCPUs (AMD EPYC).", "pydefect, finite-size charge corrections, 13 runs: 2 to 3 s each on 4 vCPUs (AMD EPYC), summing to 29 s.", "Our DFT code, r²SCAN single point, 3 runs (60 atoms, 1 k-point): from 28 s (charged cell) to 1.7 min on 4 vCPUs (Intel Xeon), summing to 2.6 min.", "Our DFT code, r²SCAN single point with band energies (10 atoms, 5×5×5 k-mesh, bands at 16 k-points): 9 s on 4 vCPUs (Intel Xeon).", "Its runs, timed or not, include those on the perfect crystal, and any on an element, but not those behind its hull of competing phases."]}}